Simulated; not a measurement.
{"formula": "Sr2AlNbO6", "space_group": "Fm-3m", "property": "point defect", "of": {"defect": "Nb on Al's site"}, "method": {"name": "HSE06 supercell at one k-point, with the atoms held where r²SCAN left them after a search in PBEsol, and corrected for its size", "program": "VASP 6.6.1, with our DFT code for the band gap and the permittivities, and pydefect 0.10.1 for the correction"}, "notes": ["Each charge's spin was chosen at a k-point that splits degenerate levels, and in PBEsol unless another came close there, so a higher one may be the true one. Only the nearest neighbours are listed, so longer bonds may be left out.", "The remaining notes are on the crystal's structure and ground state.", "In a wide-gap oxide of Ti, V, Nb, Ta, Mo or W, the gap in r²SCAN is typically 0 to 15% below the measured edge of absorption, by our tests."], "caution": "Some of these results are doubtful; see the notes after them.", "values": {"host_band_gap_eV": 4.51, "stable_charges": null, "transition_levels": [{"charges": "+2/+1", "above_valence_band_eV": 3.59, "below_conduction_band_eV": 0.92}, {"charges": "+1/0", "above_valence_band_eV": 3.86, "below_conduction_band_eV": 0.66}, {"charges": "0/-1", "above_valence_band_eV": 3.97, "below_conduction_band_eV": 0.54}, {"charges": "-1/-3", "above_valence_band_eV": null, "below_conduction_band_eV": null}]}, "structure": {"cell": {"a": 7.788}, "sites": [["Sr", "8c", 0.25, 0.25, 0.25], ["Al", "4a", 0, 0, 0], ["Nb", "4b", 0.5, 0.5, 0.5], ["O", "24e", 0.2455, 0, 0]], "relaxed_in": "r²SCAN", "starting_structure": "a calculated one from the Materials Cloud three-dimensional crystals database, as copied in the data set Massive Atomic Diversity"}, "ground_state": {"method": "r²SCAN", "program": "our DFT code", "energy_above_hull_meV_per_atom": 0, "magnetic_order": "none"}, "notes_on_the_results": {"notes": ["Charges from +2 to −4 were calculated, in a supercell of 60 atoms whose images lie 9.5 Å apart. There, at one mean-value k-point, away from Γ, VASP relaxed 29 defect structures with PBEsol, and then, with r²SCAN, the best at each charge that the defect held. A relaxation stops, often at its first step in the second functional, once it is predicted to gain under 4 meV more in the first or 8 meV in the second, and that gain is counted. One that runs out of steps may have up to 50 meV left. The size correction (after Kumagai and Oba) uses a static permittivity of 26.", "VASP then ran HSE06 on seven of the defect's structures and on the perfect cell, with the atoms held. Those are the states that were stable in r²SCAN or might become so, with any other spin that lay lowest in PBEsol but that neither of the two could hold, and the hybrid hasn't tested any other charge. The valence-band top is the perfect cell's highest level, moved by r²SCAN's step from its k-point to the true top, and the gap of 4.5 eV is HSE06's by our DFT code.", "The study in r²SCAN has these doubts. At a charge of −3, but for the move of the conduction-band bottom to HSE06's, electrons are bound hardly more deeply than in the perfect crystal, if at all, and may lie on the host. So that charge isn't counted. Whether a charge more negative than −1 is stable isn't known, since that turns on an energy that this method can't give. The hybrid ran only on its structures, so a level beside a charge of −3 isn't settled here either.", "A carrier is widely spread in the hybrid. In so small a cell its exchange with itself and the size correction then make its level too deep, so that isn't settled.", "As the Fermi level rises through the gap, the defect's charge seems to go from +2 to +1, then 0, then −1, then −3. (+2/+1) lies 3.59 eV above the valence-band top and 0.92 eV below the conduction-band bottom. (+1/0) lies 3.86 eV above the valence-band top and 0.66 eV below the conduction-band bottom. (0/−1) lies 3.97 eV above the valence-band top and 0.54 eV below the conduction-band bottom. (−1/−3) isn't settled, and came out 4.44 eV above the valence-band top and 0.08 eV below the conduction-band bottom. It takes more than one electron at once, but there the charge −2 lies 0.03 eV higher, so near that a negative U isn't shown.", "Counting from the valence-band top, the study from r²SCAN's energies, in the same gap, has (+2/+1) at 3.58 eV; (+1/0) at 3.79 eV; (0/−1) at 3.87 eV; (−1/−3) at 4.41 eV. Not all of that study's levels are settled.", "At a charge of +2, it has 6 O at 1.96 Å, where Al had 6 O at 1.91 Å. At a charge of +1, with one unpaired electron and 59% of the atoms' spin on one Nb, it has 6 O at 1.97 to 2.00 Å, where Al had 6 O at 1.91 Å. At a charge of 0, with two unpaired electrons and 49% of the atoms' spin on one Nb, it has 6 O at 2.01 Å, where Al had 6 O at 1.91 Å. At a charge of −1, with three unpaired electrons and 41% of the atoms' spin on one Nb, it has 6 O at 2.02 Å, where Al had 6 O at 1.91 Å. At a charge of −3, with one unpaired electron and 85% of the atoms' spin on six Nb, it has 6 O at 2.02 Å, where Al had 6 O at 1.91 Å.", "At a charge of −3, HSE06 leaves a force of 1.3 eV/Å, net of any in the perfect cell, on an atom, so that state might gain up to some tenths of an eV by relaxing. At a charge of −3 a carrier has a wide orbital, which in so small a cell gains up to 0.18 eV too much by exchange with itself, so it may be bound that much less.", "Where Nb has a partly filled d or f shell, its levels are less sure, since its structures and spins come from semilocal functionals, and a hybrid too can misplace such a shell. That near the conduction-band bottom, and at so high a charge, (−1/−3) may not lie in the gap at all, given the error of the correction for the cell's size.", "The charge 0 is stable by only 0.06 eV, which is within this method's error, so it may not be stable at all. In such a compound of Nb, HSE06's gap may be too wide as well as too narrow, and the levels' depths err with it."], "on_the_method": {"known_error": "This sort of defect wasn't checked systematically, but donors' levels deeper than 0.1 eV were 0.3 eV from measured ones on average, and anion vacancies' 0.5 eV."}}, "run_times": {"this_property": ["Our DFT code, r²SCAN single point (10 atoms, 4×4×4 k-mesh): 4 s on 4 vCPUs (Intel Xeon 6975P-C).", "Our DFT code, HSE06 single point (10 atoms, 4×4×4 k-mesh): 8 s on 16 vCPUs (Intel Xeon).", "Our DFT code, r²SCAN single point with band energies (10 atoms, 6×6×6 k-mesh, bands at 4 k-points): 6 s on 4 vCPUs (Intel Xeon 6975P-C).", "Our DFT code, r²SCAN DFPT Γ-point phonons, permittivity and Born charges with their ground state (10 atoms, 4×4×4 k-mesh, further k-points of its own for the field's response): 24 s on 4 vCPUs (AMD EPYC).", "pydefect, finite-size charge corrections, 36 runs: 1 to 3 s each on 4 vCPUs (AMD EPYC), summing to 79 s.", "Its runs, timed or not, include those on the perfect crystal, and the semilocal search for the defect's structures."]}}